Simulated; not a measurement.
{"formula": "BaYON", "space_group": "Pca2_1", "property": "electric field gradients and quadrupole couplings", "method": {"name": "r²SCAN", "program": "dft", "known_error": "In our tests on 74 crystals, 83 quadrupole couplings of various elements lay typically 10% from the measured ones, and within 25% four times in five, though small ones can be far off."}, "notes": ["The gradients are for atoms at rest. Vzz is the tensor's principal value of largest size. A coupling is the size of eQVzz/h, for the isotope's tabulated quadrupole moment Q (Stone, IAEA, INDC(NDS)-0833, 2021).", "The remaining notes are on the crystal's structure and ground state.", "The gap in r²SCAN is typically 20 to 30% too narrow, by our tests."], "caution": "Some of these results are doubtful; see the notes after them.", "structure": {"cell": {"a": 7.164, "b": 8.492, "c": 5.519}, "sites": [["Ba", "4a", 0.0803, 0.1399, 0], ["Y", "4a", 0.0901, 0.6084, 0.0159], ["O", "4a", 0.0495, 0.1566, 0.4837], ["N", "4a", 0.0997, 0.5979, 0.4283]], "relaxed_in": "r²SCAN", "starting_structure": "a calculated one from the Open Quantum Materials Database"}, "values": {"sites": {"Ba": {"Vzz_1e21_V_per_m2": -6.27, "asymmetry": 0.84, "isotope": "137Ba", "quadrupole_coupling_size_MHz": 35.8, "highest_NQR_line_MHz": 19.9}, "Y": {"Vzz_1e21_V_per_m2": 5.82, "asymmetry": 0.83}, "O": {"Vzz_1e21_V_per_m2": 0.87, "asymmetry": 0.79, "isotope": "17O", "quadrupole_coupling_size_MHz": 0.539, "highest_NQR_line_MHz": 0.148}, "N": {"Vzz_1e21_V_per_m2": -1.15, "asymmetry": 0.95, "Vzz_axis": "at 38° to its shortest bond (to Y)", "isotope": "14N", "quadrupole_coupling_size_MHz": 0.57, "highest_NQR_line_MHz": 0.563}}}, "ground_state": {"method": "r²SCAN", "program": "dft", "energy_above_hull_meV_per_atom": 137, "magnetic_order": "none"}, "notes_on_the_results": {"notes": ["By Löwdin's projections, N's p orbital along the axis of Vzz holds 1.44 electrons, and the two across it 1.41 each on average. These counts move charge from anions to cations, so they compare only between sites with like neighbours, and to about 0.03 electron. In our tests an imbalance of under 0.2 electron followed the gradient poorly.", "Where the asymmetry is near 1, Vzz's sign and axis say little."]}, "run_times": {"this_property": ["r²SCAN single point with electric field gradients (16 atoms, 120 k-points): 30 s on 4 vCPUs (AMD EPYC).", "r²SCAN single point (16 atoms, 120 k-points): 42 s on 4 vCPUs (AMD EPYC).", "Together these used 4.8 vCPU-minutes."]}}